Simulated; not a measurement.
{"formula": "La2Ni5Cu5", "space_group": "Pmmm", "property": "Bader charges", "method": {"name": "r²SCAN, with Bader's analysis of the density", "program": "our DFT code", "known_error": "In our tests on over 100 crystals, our DFT code's and VASP's mean charges of an element differed by 0.01 e in the median, and by about 0.3 e at most, in perchlorates, where our DFT code's match a calculation with all the electrons."}, "notes": ["A Bader charge is not an oxidation state: in a salt it's usually smaller, and in an alloy it also counts how the atoms share the space.", "Our own script averages the atoms' charges, and gives any maximum of the density on a bond between two like atoms of a non-metal or metalloid to those atoms.", "Electrons between the atoms, as in an electride, count as an atom's unless the density has a maximum there."], "structure": {"cell": {"a": 3.936, "b": 5.083, "c": 8.761}, "sites": [["La", "1a", 0, 0, 0], ["La", "1g", 0, 0.5, 0.5], ["Ni", "1d", 0.5, 0, 0.5], ["Ni", "4v", 0.5, 0.2486, 0.251], ["Cu", "1f", 0.5, 0.5, 0], ["Cu", "2q", 0, 0, 0.3329], ["Cu", "2r", 0, 0.5, 0.1708]], "relaxed_in": "r²SCAN", "starting_structure": "a calculated one from the Materials Project"}, "values": {"mean_charges_e": {"La": 1.48, "Ni": -0.34, "Cu": -0.25}, "mean_basin_volumes_Å3": {"La": 20.0, "Ni": 14.0, "Cu": 13.1}}, "ground_state": {"method": "r²SCAN", "program": "our DFT code", "energy_above_hull_meV_per_atom": 0, "magnetic_order": "none"}, "run_times": {"this_property": ["Our DFT code, r²SCAN single point with Bader charges (12 atoms, 504 k-points): 1.9 min on 4 vCPUs (Intel Xeon)."]}}